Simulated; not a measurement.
{"material": "amorphous Mo₇₂Ni₁₆Nb₁₂", "nominal_atomic_percent": {"Mo": 72.0, "Nb": 12.0, "Ni": 16.0}, "how_its_cells_were_made": "The learned potential PET-MAD-S 1.6 cooled 6 melts of about 100 atoms (starting temperature 2100 to 2300 K) at 16 to 53 K/ps, with its pressure corrected to DFT's, to 45% of their starting temperature, and then to 300 K in a few ps. VASP, in r²SCAN at one k-point, without spin, then relaxed each glass's atoms and volume at 0 K. So fast a quench leaves more disorder than a real glass has, and the composition may really crystallise or unmix.", "cell": "Number 5 of 5. One cell's values scatter about the glass's.", "atoms_in_the_cell": {"Mo": 72, "Nb": 12, "Ni": 16}, "structure": {"method": "A learned potential's quench, relaxed in r²SCAN by VASP.", "cubic_cell_side_angstrom": 11.557, "positions_angstrom": {"Mo": [[11.28, 11.39, 10.89], [9.1, 3.73, 7.56], [2.13, 1.52, 0.3], [6.68, 4.14, 6.82], [6.58, 1.49, 4.57], [10.59, 2.01, 5.99], [5.37, 6.99, 10.24], [10.79, 5.95, 0.77], [3.54, 11.26, 8.03], [5.86, 5.01, 0.79], [0.18, 7.21, 7.43], [7.12, 11.23, 11.12], [0.69, 0.52, 4.32], [6.61, 7.3, 2.91], [8.84, 6.52, 7.81], [2.26, 2.85, 3.1], [9.36, 0.63, 3.9], [10.69, 9.93, 3.85], [9.5, 3.89, 10.23], [5.99, 6.61, 7.67], [10.27, 9.01, 8.46], [0.66, 5.62, 2.89], [4.87, 9.76, 10.59], [4.45, 3.4, 4.86], [4.67, 7.45, 1.18], [1.97, 8.55, 8.51], [1.57, 4.2, 0.95], [0.68, 9.53, 6.22], [6.74, 2.58, 11.55], [1.49, 3.17, 5.6], [1.79, 7.46, 1.35], [8.28, 5.14, 0.94], [6.22, 11.11, 8.6], [7.42, 8.53, 9.59], [5.68, 10.92, 6.1], [5.48, 1.91, 7.2], [5.04, 2.23, 2.64], [0.83, 10.33, 1.54], [8.66, 3.27, 4.92], [1.16, 0.56, 6.86], [10.42, 1.32, 8.68], [3.03, 2.41, 7.59], [0.1, 2.76, 10.79], [2.41, 5.51, 4.84], [6.7, 4.38, 3.53], [0.31, 8.53, 10.62], [3.65, 7.69, 3.6], [7.65, 7.47, 0.43], [8.22, 2.74, 2.19], [5.09, 4.13, 9.55], [10.72, 8.39, 1.41], [0.37, 3.15, 8.1], [10.09, 10.88, 6.47], [11.13, 3.26, 3.7], [7.39, 5.26, 9.85], [0.63, 7.65, 4.41], [4.83, 8.81, 8.0], [2.77, 0.35, 2.37], [2.09, 9.72, 3.61], [7.45, 2.07, 9.11], [4.06, 4.71, 7.09], [8.83, 11.07, 9.09], [9.71, 6.89, 10.24], [2.59, 3.68, 9.86], [7.88, 10.06, 4.63], [4.84, 0.29, 0.8], [8.25, 9.49, 2.22], [8.05, 0.9, 6.67], [3.23, 9.84, 5.86], [9.16, 1.36, 11.41], [3.17, 7.3, 6.48], [7.26, 0.38, 2.18]], "Nb": [[5.14, 10.47, 3.36], [4.41, 1.37, 9.99], [3.53, 0.93, 5.09], [3.87, 5.13, 2.52], [11.47, 1.4, 1.86], [5.71, 8.25, 5.29], [7.93, 6.13, 5.42], [2.38, 10.59, 10.73], [10.86, 5.19, 5.7], [1.14, 5.97, 10.21], [7.73, 9.08, 7.1], [9.4, 7.34, 3.37]], "Ni": [[3.48, 5.57, 11.38], [6.02, 9.51, 1.24], [9.42, 4.95, 3.16], [3.47, 9.56, 1.37], [1.64, 5.17, 7.51], [10.93, 5.26, 8.55], [10.36, 3.57, 1.23], [3.39, 6.31, 8.91], [3.01, 7.97, 10.79], [0.58, 10.62, 8.69], [1.58, 1.18, 9.36], [4.09, 3.21, 0.45], [9.3, 9.49, 11.09], [9.89, 8.17, 5.83], [9.82, 11.08, 1.45], [5.14, 5.84, 5.0]]}}, "density": {"method": "The volume that VASP's r²SCAN gave after the learned potential's quench.", "known_error": "Against 31 measured amorphous metals it was 3% high on average, and its root-mean-square error in a change was 9%.", "g_per_cm3": 9.64}, "resistivity": {"method": "Calculated by the Kubo–Greenwood formula, in r²SCAN without spin, by our plane-wave PAW DFT code, at 500 eV on a shifted 3×3×3 mesh. The formula's delta function is broadened to a half-width of 0.1 eV at 1/e of its height. The conductivity is averaged over the axes. The structure is VASP's relaxed one, with no thermal motion, so the temperature enters only by the Fermi function. Spin–orbit coupling, localisation beyond the cell, and a real sample's impurities, voids and surfaces are left out.", "known_error": "It narrowly missed our bar on 93 measured amorphous metals with under 40% of Mn, Fe and Co. It was about 10% low on average, and the root-mean-square error of the logarithm was 26% (32% among films), against 53% for one constant. By a split made afterwards, the 71 that are based on transition metals give 21% against 28%, with 83% of clearly different pairs in the right order, where our bar is 85%. All ten that measure over 300 µΩ cm came out at 0.4 to 0.7 of that. Only one of the 93 held nitrogen, and none was a boride or phosphide of an early transition metal.", "cautions": ["Some of these results are doubtful; see the notes after them."], "at_300_k_microohm_cm": 114.0, "at_other_broadenings_microohm_cm": {"0.05 eV": 117.0, "0.2 eV": 109.0, "0.4 eV": 106.0}, "notes_on_the_results": {"cautions": ["In this cell, Bragg reflections are stronger than in most of our glasses, and such partial order can lower the resistivity.", "In this cell, the program found no broadening at which the conductivity is level at 300 K.", "Among the checked alloys that were calculated at 100 to 200 µΩ cm, one constant did as well as this method (22%), so a small difference from another such alloy may not be real."]}}, "density_of_states": {"method": "Our sums over the same levels, in r²SCAN without spin, by our plane-wave PAW DFT code, each broadened by exp(−x²/s²) with s = 0.15 eV, and counting both spins.", "known_error": "It wasn't checked against measurements. A measured Sommerfeld coefficient is larger than the bare one, by the electrons' coupling to vibrations and spins.", "at_the_fermi_level_per_ev_and_atom": 0.82}, "run_times": ["r²SCAN ground state and Kubo–Greenwood sums in our DFT code (100 atoms): 350 s on 16 vCPUs (AMD EPYC)."]}